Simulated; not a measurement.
{"material": "amorphous SiO₂/largely crystalline HfO₂ with an oxide layer of 50% Ac and 50% Ge", "family": "dipole layers between amorphous silica and largely crystalline hafnia", "design": {"dopant": "Ge", "codopant": "Ac", "share": 50}, "added_cations_1e14_per_cm2": {"Ac": 3.63, "Ge": 3.63}, "method": "Learned potentials made this structure. NEP89 quenched the two films, and PET-MAD relaxed them, and then, with every mass set to 25 u, melted the middle of the stack at 5000 K, held it at 3200 K for 4.5 ps, cooled it to 1400 K in 9 ps and then to 100 K, and relaxed it. r²SCAN at 500 eV (PAW, Γ point, dipole correction) then relaxed it for up to 12 steps, towards 0.12 eV/Å. Atoms tagged 0 stayed where the potentials put them, and those tagged 2 moved as one body. The undoped stacks' and crystalline oxides' values were calculated beforehand in the DFT code, with the same PAW files. A threshold shift is the vacuum step of a blank, which is the same stack with a layer of HfO₂, less this stack's.", "check_against_measurements": "This method missed its check: for six elements, differences between mean shifts were 0.32 V off, where 0.25 was allowed and predicting no change gives 0.44. That supports a large change's direction, and not its size. The other quantities are unchecked. No measured shift was compared for Ac. No measured shift was compared for Ge.", "limits": "There is no silicon channel, gate metal or fixed charge, and the layer was put at the interface by hand. The potentials have no explicit long-range electrostatics. PET-MAD's energies favour large dipoles more than r²SCAN's do, so it probably exaggerates differences between layers. The slab's free faces can set its gap. The melt's height is fixed by an assumed volume for each oxide, which the added thickness mostly repeats.", "note": "This is one small glass. Its step scatters from glass to glass by 0.6 to 1.2 V, depending on the layer, so only the mean of many is a prediction. A state's shares are as the DFT code divides it among the atoms, and another division would give other shares.", "zero_of_the_shifts": "The blank only adds HfO₂ to HfO₂, which should shift nothing, yet its vacuum step lies 0.26 ± 0.05 V from that of the stack with no layer, for an unknown cause. So the zero of these shifts is unsure by about that much, and those from the blank were mostly more negative than the measured ones.", "threshold_shift_of_all_cells_V": {"mean": -0.442, "standard_error": 0.082, "cells": 124, "mean_from_the_stack_with_no_layer": -0.177}, "r2SCAN": {"vacuum_step_hafnia_less_silica_eV": -0.956, "slab_gap_eV": 3.16, "highest_filled_state_shares": {"Si": 0.0, "O": 0.96, "Hf": 0.04, "Ac": 0.0, "Ge": 0.0}, "lowest_empty_state_shares": {"Si": 0.0, "O": 0.57, "Hf": 0.08, "Ac": 0.03, "Ge": 0.31}, "threshold_shift_V": -1.446, "largest_force_left_eV_per_angstrom": 0.061, "dopants": {"Ac": {"effective_coordination_number": 5.58, "oxygen_bond_angstrom": 2.547, "share_of_its_oxygens_on_Si": 0.64, "share_of_its_oxygens_on_Hf": 0.64}, "Ge": {"effective_coordination_number": 3.93, "oxygen_bond_angstrom": 1.763, "share_of_its_oxygens_on_Si": 0.0, "share_of_its_oxygens_on_Hf": 0.85}}, "Si_O_Si_bridges": 43, "oxygens_on_one_Si": 11, "O_O_bonds": 0}, "structure_from_the_learned_potentials": {"cell_angstrom": [10.5, 10.5, 29.0], "elements": "Si O O O O O Si Si Si O O Si O O O O Si O Si O O Si Si O O O Si O O Si O O Si Si O Si O Si O O Si Si Si O O O O O Si O O O O O O O O O Si O O O Si O Si O Si O O O Si O Hf Hf Hf O O O O O O O O O O O O Hf Hf Hf O O Hf Hf Hf O Hf Hf O Hf Hf O O O O O Hf O O O Hf Hf O Hf O O O Hf O Hf O O O O O O O O Hf O O O O O O Hf Hf Hf O Hf O O O O Ac Ac O O O O O O O O Ge Ac Ac O O O Ge Ge O Ge O O", "tags": "1110001011101001010110000001010001111000110010010101001010110110100101012222112221122111111211222121212111221111211122122111122222122121222111221111111111111111111111", "positions_angstrom": [[9.18, 5.774, 11.32], [8.945, 5.59, 9.758], [5.443, 9.202, 10.161], [1.648, 9.165, 5.513], [3.771, 7.743, 5.135], [7.476, 1.032, 5.776], [7.819, 3.046, 11.516], [8.667, 5.42, 8.189], [8.625, 6.686, 13.931], [4.676, 8.023, 17.708], [2.384, 6.991, 13.958], [5.131, 8.196, 5.922], [7.297, 2.256, 12.83], [7.151, 5.95, 8.069], [3.136, 3.356, 7.078], [3.704, 3.238, 15.418], [9.757, 3.975, 6.166], [4.073, 5.355, 12.863], [4.71, 3.02, 7.05], [3.977, 2.955, 11.139], [1.806, 4.224, 9.306], [0.182, 9.459, 6.129], [2.316, 7.725, 5.831], [6.136, 0.165, 7.798], [9.752, 8.157, 5.791], [8.655, 4.036, 7.355], [6.038, 0.501, 6.238], [10.189, 2.53, 12.979], [9.465, 2.635, 5.361], [0.914, 6.76, 13.054], [4.958, 1.707, 6.112], [1.26, 6.576, 5.412], [10.224, 6.617, 5.976], [4.143, 8.614, 10.931], [4.514, 7.885, 12.357], [5.235, 2.67, 10.19], [6.442, 3.625, 10.816], [5.891, 5.716, 7.08], [1.317, 1.88, 8.38], [0.708, 3.971, 6.884], [6.255, 10.402, 9.414], [3.966, 6.809, 13.5], [0.189, 0.71, 8.538], [9.818, 6.382, 7.548], [1.126, 0.469, 12.721], [0.458, 9.828, 7.705], [9.933, 0.17, 5.413], [5.796, 1.147, 10.353], [9.016, 1.282, 6.129], [9.007, 0.155, 12.21], [6.062, 6.858, 5.906], [10.407, 0.344, 10.067], [9.345, 1.273, 7.75], [4.539, 5.926, 7.972], [4.708, 7.103, 14.941], [2.402, 7.455, 7.441], [8.644, 5.136, 14.429], [9.585, 5.311, 5.238], [10.124, 0.938, 13.209], [0.253, 6.141, 11.552], [4.741, 8.423, 7.493], [3.101, 9.776, 11.41], [2.047, 9.595, 12.66], [5.104, 2.772, 8.594], [8.895, 0.507, 10.62], [5.697, 9.625, 5.415], [1.774, 3.389, 7.949], [3.53, 7.593, 9.826], [5.662, 4.224, 6.48], [1.071, 5.01, 13.423], [3.788, 7.325, 8.248], [7.815, 10.11, 9.839], [4.577, 4.273, 23.425], [8.077, 9.525, 23.443], [6.327, 1.608, 22.329], [8.077, 0.493, 22.051], [6.739, 9.778, 18.906], [0.622, 5.084, 16.163], [6.328, 8.231, 23.813], [4.578, 3.02, 21.84], [8.081, 8.274, 21.858], [7.405, 6.975, 17.675], [1.162, 2.291, 15.074], [6.325, 5.42, 23.858], [6.324, 0.174, 23.865], [2.917, 7.002, 19.964], [4.451, 1.29, 13.703], [10.38, 1.16, 16.417], [2.608, 0.592, 18.284], [10.372, 3.995, 14.657], [6.308, 7.21, 20.204], [4.577, 0.492, 22.043], [6.241, 7.66, 16.291], [1.04, 2.906, 19.758], [4.576, 9.527, 23.44], [1.076, 0.494, 22.044], [1.077, 4.274, 23.431], [8.346, 0.574, 19.481], [4.579, 8.272, 21.857], [2.904, 1.143, 14.959], [8.075, 4.272, 23.429], [9.094, 4.877, 18.259], [2.827, 0.177, 23.861], [3.347, 4.06, 19.939], [9.073, 0.444, 17.641], [6.503, 4.624, 19.556], [2.828, 6.863, 22.338], [9.823, 2.981, 23.804], [3.906, 0.514, 16.572], [9.834, 1.922, 20.141], [5.086, 8.636, 19.57], [7.857, 6.097, 19.384], [9.83, 8.233, 23.814], [5.788, 0.546, 17.521], [6.185, 4.275, 16.33], [2.006, 9.315, 18.751], [8.077, 5.748, 22.045], [9.826, 1.611, 22.333], [4.42, 0.026, 19.001], [9.828, 6.864, 22.339], [2.829, 5.421, 23.858], [0.59, 7.276, 17.843], [9.696, 9.668, 19.897], [9.703, 6.826, 20.171], [2.496, 1.585, 20.104], [2.828, 2.981, 23.796], [1.072, 3.021, 21.847], [9.828, 0.176, 23.865], [2.827, 1.61, 22.327], [8.076, 3.021, 21.843], [3.686, 5.371, 17.475], [9.827, 5.421, 23.859], [1.078, 5.746, 22.044], [1.491, 10.444, 16.396], [1.077, 8.271, 21.857], [0.526, 8.33, 19.742], [1.077, 9.528, 23.439], [6.328, 6.863, 22.337], [6.326, 2.979, 23.798], [5.297, 3.193, 19.852], [6.398, 1.599, 20.288], [6.298, 9.631, 16.105], [4.578, 5.746, 22.04], [2.827, 8.233, 23.811], [1.682, 3.608, 11.473], [2.471, 8.139, 16.317], [8.785, 4.286, 11.844], [1.176, 8.288, 12.341], [9.089, 2.924, 16.05], [2.74, 9.688, 14.144], [8.569, 2.08, 10.462], [1.212, 4.871, 18.917], [10.191, 7.185, 14.09], [4.548, 2.592, 18.008], [0.057, 5.591, 17.711], [5.32, 3.527, 13.56], [6.763, 0.048, 13.885], [7.558, 7.647, 14.67], [8.313, 6.759, 12.289], [9.528, 0.448, 14.63], [4.453, 3.892, 16.823], [2.917, 5.487, 19.116], [6.515, 1.707, 15.611], [7.414, 2.92, 16.554], [7.148, 2.097, 18.082], [1.116, 2.054, 17.929]]}, "structure_after_r2SCAN": {"cell_angstrom": [10.5, 10.5, 29.0], "elements": "Si O O O O O Si Si Si O O Si O O O O Si O Si O O Si Si O O O Si O O Si O O Si Si O Si O Si O O Si Si Si O O O O O Si O O O O O O O O O Si O O O Si O Si O Si O O O Si O Hf Hf Hf O O O O O O O O O O O O Hf Hf Hf O O Hf Hf Hf O Hf Hf O Hf Hf O O O O O Hf O O O Hf Hf O Hf O O O Hf O Hf O O O O O O O O Hf O O O O O O Hf Hf Hf O Hf O O O O Ac Ac O O O O O O O O Ge Ac Ac O O O Ge Ge O Ge O O", "tags": "1110001011101001010110000001010001111000110010010101001010110110100101012222112221122111111211222121212111221111211122122111122222122121222111221111111111111111111111", "positions_angstrom": [[9.241, 5.68, 11.307], [8.944, 5.558, 9.752], [5.505, 9.1, 10.136], [1.648, 9.165, 5.513], [3.771, 7.743, 5.135], [7.476, 1.032, 5.776], [7.9, 2.953, 11.51], [8.667, 5.42, 8.189], [8.7, 6.589, 13.926], [4.743, 7.774, 17.66], [2.436, 6.866, 13.914], [5.131, 8.196, 5.922], [7.392, 2.18, 12.833], [7.151, 5.95, 8.069], [3.136, 3.356, 7.078], [3.747, 3.055, 15.42], [9.757, 3.975, 6.166], [3.963, 5.157, 12.742], [4.71, 3.02, 7.05], [4.088, 2.819, 11.164], [1.843, 4.25, 9.278], [0.182, 9.459, 6.129], [2.316, 7.725, 5.831], [6.136, 0.165, 7.798], [9.752, 8.157, 5.791], [8.655, 4.036, 7.355], [6.038, 0.501, 6.238], [10.273, 2.403, 12.957], [9.465, 2.635, 5.361], [0.949, 6.679, 13.031], [4.958, 1.707, 6.112], [1.26, 6.576, 5.412], [10.224, 6.617, 5.976], [4.215, 8.506, 10.933], [4.577, 7.693, 12.313], [5.318, 2.596, 10.176], [6.534, 3.543, 10.792], [5.891, 5.716, 7.08], [1.317, 1.88, 8.38], [0.708, 3.971, 6.884], [6.298, 10.318, 9.392], [3.993, 6.602, 13.43], [0.189, 0.71, 8.538], [9.818, 6.382, 7.548], [1.195, 0.329, 12.691], [0.458, 9.828, 7.705], [9.933, 0.17, 5.413], [5.865, 1.07, 10.31], [9.016, 1.282, 6.129], [9.068, 0.033, 12.176], [6.062, 6.858, 5.906], [10.445, 0.272, 10.048], [9.345, 1.273, 7.75], [4.539, 5.926, 7.972], [4.801, 6.788, 14.852], [2.402, 7.455, 7.441], [8.737, 5.053, 14.444], [9.585, 5.311, 5.238], [10.207, 0.811, 13.169], [0.302, 6.075, 11.526], [4.741, 8.423, 7.493], [3.216, 9.684, 11.434], [2.127, 9.476, 12.647], [5.104, 2.772, 8.594], [8.932, 0.4, 10.597], [5.697, 9.625, 5.415], [1.774, 3.389, 7.949], [3.533, 7.541, 9.824], [5.662, 4.224, 6.48], [1.033, 4.955, 13.435], [3.788, 7.325, 8.248], [7.865, 10.009, 9.785], [4.654, 3.982, 23.39], [8.154, 9.235, 23.408], [6.404, 1.318, 22.293], [8.154, 0.203, 22.016], [6.816, 9.535, 18.854], [0.709, 4.876, 16.139], [6.406, 7.94, 23.777], [4.655, 2.729, 21.805], [8.158, 7.984, 21.823], [7.446, 6.724, 17.616], [1.219, 2.114, 15.065], [6.402, 5.13, 23.823], [6.401, -0.116, 23.829], [2.95, 6.712, 19.966], [4.515, 1.122, 13.713], [10.462, 0.978, 16.389], [2.665, 0.325, 18.26], [10.408, 3.825, 14.623], [6.384, 6.958, 20.166], [4.654, 0.202, 22.008], [6.28, 7.437, 16.244], [1.134, 2.646, 19.737], [4.653, 9.237, 23.405], [1.154, 0.203, 22.009], [1.154, 3.984, 23.395], [8.427, 0.341, 19.424], [4.656, 7.982, 21.822], [2.981, 0.969, 14.955], [8.152, 3.982, 23.394], [9.132, 4.629, 18.196], [2.904, -0.114, 23.826], [3.39, 3.766, 19.915], [9.125, 0.241, 17.579], [6.568, 4.371, 19.543], [2.906, 6.572, 22.302], [9.9, 2.69, 23.768], [3.956, 0.305, 16.561], [9.924, 1.65, 20.118], [5.183, 8.397, 19.508], [7.911, 5.855, 19.329], [9.907, 7.943, 23.779], [5.848, 0.336, 17.483], [6.241, 4.076, 16.33], [2.072, 9.042, 18.721], [8.155, 5.458, 22.01], [9.903, 1.321, 22.297], [4.489, -0.222, 18.963], [9.905, 6.574, 22.303], [2.906, 5.131, 23.823], [0.615, 7.029, 17.822], [9.763, 9.405, 19.828], [9.762, 6.552, 20.136], [2.57, 1.304, 20.083], [2.905, 2.691, 23.761], [1.149, 2.73, 21.811], [9.905, -0.114, 23.83], [2.904, 1.32, 22.292], [8.153, 2.731, 21.808], [3.741, 5.139, 17.482], [9.904, 5.131, 23.823], [1.156, 5.455, 22.009], [1.536, 10.229, 16.382], [1.154, 7.981, 21.821], [0.59, 8.059, 19.71], [1.154, 9.237, 23.404], [6.405, 6.573, 22.302], [6.403, 2.688, 23.762], [5.378, 2.925, 19.827], [6.466, 1.32, 20.255], [6.314, 9.414, 16.083], [4.655, 5.456, 22.004], [2.904, 7.943, 23.775], [1.858, 3.666, 11.481], [2.471, 7.896, 16.268], [8.902, 4.173, 11.8], [1.27, 8.173, 12.284], [9.133, 2.749, 16.004], [2.789, 9.522, 14.136], [8.6, 1.968, 10.443], [1.257, 4.611, 18.89], [10.24, 7.162, 14.061], [4.63, 2.359, 17.983], [0.111, 5.339, 17.68], [5.351, 3.358, 13.538], [6.933, -0.128, 13.912], [7.621, 7.551, 14.643], [8.361, 6.635, 12.288], [9.605, 0.294, 14.582], [4.523, 3.677, 16.82], [2.964, 5.209, 19.105], [6.575, 1.517, 15.631], [7.476, 2.735, 16.561], [7.222, 1.899, 18.081], [1.188, 1.812, 17.916]]}, "run_times": ["melt and quench of 2 cells with the learned potential PET-MAD, 64 runs (166 atoms): 2,563 to 6,130 s each on 4 vCPUs (AMD EPYC, Intel Xeon).", "r²SCAN relaxation, 128 runs (166 atoms): 280 to 3,673 s each on 16 vCPUs (AMD EPYC, Intel Xeon).", "HSE06 single point, 4 runs (166 atoms): 729 to 1,142 s each on 16 vCPUs (AMD EPYC)."]}